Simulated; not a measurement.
{"reaction": "[SiO(OH)₃]⁻ + C₂H₅NO₂ ⇌ [Si(C₂H₃NO₂)(OH)₃]⁻ + H₂O", "what": "Exchange of hydroxide, oxide or water for C₂H₅NO₂, to give Si(IV) with 1 × acetohydroxamate, at a net charge of −1", "ligand": {"name": "acetohydroxamate", "as_a_neutral_molecule": "C₂H₅NO₂", "SMILES_without_its_movable_protons,_and_with_its_donors_numbered": "CC(=[O:1])[N-:3][O-:2]"}, "about": "An equilibrium in water at 25 °C and infinite dilution, of the sort that decides what wet etches, cleans and polishes dissolve and keep in solution. A complex here has one central atom, and is given in its lowest form found, with whatever number of bound waters that has. Ions and ligands are crossed to fill series, so many of these species would really precipitate, polymerise or react further, or form too slowly to be seen, and none of that is considered.", "series": ["Exchange of hydroxide, oxide or water for C₂H₅NO₂, to give M(IV) with 1 × acetohydroxamate, at a net charge of −1", "Exchange of hydroxide, oxide or water for L, with a charge of 0, to give Si(IV) with 1 × L, at a net charge of −1", "Exchange of hydroxide, oxide or water for C₂H₅NO₂, to give Si(IV) with n × acetohydroxamate, at a net charge of −1", "Exchange of hydroxide, oxide or water for C₂H₅NO₂, to give Si(IV) with 1 × acetohydroxamate, at a net charge of q"], "method": {"solvent": "There are two models of the water, both inside a continuum. The fuller one gives each solute 12 explicit outer waters, beyond any that are bound to its centre. The other has no outer waters. The continuum has no hydrogen bonds, and hydrates small or highly charged ions too weakly, so without outer waters a reaction that neutralises charge is often too favourable by many powers of ten.", "structures": "The learned potential OrbMol-v2, with a cheap continuum and corrections from DFT, searched the number of bound waters, the donors, the protons' places, the shape and the conformation. The lowest forms were then relaxed in B3LYP-D4 by PySCF, in C-PCM water with SMD's radii, with def2-SVP on H to F, def2-TZVP on heavier atoms (less the main groups' f functions), and diffuse functions on N, chalcogens and halogens. They were ranked by their free energy in ωB97M-V, the main method, less 8 kJ/mol for each bound water, which is our estimate of its gain from outer waters. The lowest was given outer waters, as were any close second and any likely form with one or two more bound waters, which may last only among outer ones. The lowest of those was then taken, by that method and the potential's vibrations, or by DFT's own where those were in doubt. It's used in every method. The model with no outer waters uses the form from which that cluster was begun, which needn't be its own lowest. Except under its clusters, a species is described below as it is with no outer waters.", "outer_waters": "The learned potential searched about 250 arrangements of the outer waters on that form, and B3LYP-D4 relaxed the whole of the likeliest cluster in which the solute keeps its protons and ligands. Its vibrations are from one-sided differences of DFT's forces, less the potential's estimate of their anharmonic error. A solute X has the chemical potential of X(H₂O)₁₂, less that of (H₂O)₁₂ at a twelfth of the liquid's concentration. One minimum so stands for the liquid's many arrangements. Bound waters may come off as it relaxes, which leaves more than 12 outer ones, and those further ones are subtracted at water's own chemical potential. The solute's conformation isn't searched again among the waters, so it may keep an inner hydrogen bond that they would really open. A free ligand, or an ion with only water's ligands, usually has the mean of two or three independent searches. Any CCSD(T) value with outer waters is ωB97M-V's, plus what CCSD(T) changes in the reaction without them, in which each proton is for this counted as H₃O⁺ less H₂O. There is none if a species has another form among the waters.", "free_energies": "All methods share the terms for nuclear motion: a rigid rotor with B3LYP-D4's unscaled harmonic vibrations, from differences of its forces, with Grimme's free-rotor entropy for modes under about 100 cm⁻¹. Small imaginary wavenumbers, which waters' nearly free turns often give, count as real. The terms include the spin's multiplicity and the symmetry number, which for a complex and its clusters is that of its donors on the nearest ideal polyhedron, halved if it's chiral and its ligand isn't. A linear complex has the whole molecule's, if that is larger. Other forms, conformers and orbital degeneracy aren't counted. Solutes are at 1 mol/L, and water is the pure liquid.", "energies": "Final energies are single points by PySCF, in the def2-TZVPD basis with density fitting, in SMD's continuum of water at 25 °C, with SMD18's radii for Br and I and at least 2 Å for each metal. Elements past Kr have def2's scalar-relativistic core potentials, and there is no other relativity, no spin–orbit coupling and no counterpoise correction. The second continuum is C-PCM, with 1.2 times the van der Waals radii (1.32 Å for H, and at least 2.4 Å for metals) and no surface tensions. The values in a vacuum are on the same structures. There most ions with two or more negative charges don't bind their last electrons, which only the basis holds in. CCSD(T) is a composite estimate of its basis limit in a vacuum, with ωB97M-V's solvation energy added: Hartree–Fock in quadruple zeta, MP2's correlation extrapolated from triple and quadruple zeta (both by PySCF), and Psi4's DLPNO-CCSD(T) less its local MP2 in triple zeta, with its normal cut-offs, but for a tight one on pairs and looser ones on triples. The bases are jun-cc-pV(n+d)Z for H, B to F and Al to Cl, cc-pwCVnZ for the d block, and aug-cc-pwCVnZ less its highest diffuse shell for the heavier p block, with core potentials from Cu on. The d block's outer cores and the heavier p block's d shells are correlated, and other cores are frozen. On 14 small reactions of ours, the local approximation was 0.014 eV (0.6% of their mean size) from canonical CCSD(T) on average, and at most 0.04 eV (3%), and bound every complex a little too weakly.", "water": "With outer waters, a water molecule's chemical potential is the step from (H₂O)₁₂ to (H₂O)₁₃, by the means of about 16 searches of each. Without them, it's that of one molecule in the continuum, at 55.34 mol/L.", "properties": "Charges, spins and Wiberg's bond orders are of ωB97M-V's orbitals in SMD, in intrinsic atomic orbitals that are built on the free atoms' Hartree–Fock orbitals. The frontier levels are that calculation's too, where the lowest empty one is often a diffuse state, and the dipole is about the centre of mass.", "tests": "Of 464 species that were searched again with twice the starts, 13 came out over 14 kJ/mol lower with outer waters, which is 2.5 powers of ten in a constant, and 13 as much higher. The largest fall was 25 kJ/mol. Of 925 searches of outer waters on ions that had several, 1 ended over 25 kJ/mol above their middle one, or the lower of two. Such a stray is left out, but wouldn't be noticed in a complex with a ligand, which nearly always has only one. In 189 reactions with no outer waters, ωB97M-V/def2-QZVPPD was 2.9 kJ/mol from the main method on average (4.2% of their free energies' mean size). In 189 reactions with no outer waters, ωB97M-V by Psi4 was 0.9 kJ/mol from the main method on average (1.3% of their free energies' mean size).", "runs": "The runs below include those on rival forms, whose warnings needn't apply to the forms that are used."}, "results": [{"model": "with 12 outer waters", "equation": "[SiO(OH)₃]⁻ + C₂H₅NO₂ ⇌ [Si(C₂H₃NO₂)(OH)₃]⁻ + H₂O", "known_error": "We found too few measured constants of this sort to check it. As a rough guide, this is the check of our binding constants. Against 553 binding constants that were measured, or follow from measured constants, ωB97M-V's values with 12 outer waters were 2.5 powers of ten off on average (50% of their mean size), with a mean error of +1.8.", "scatter": "Independent searches of one solute's outer waters scatter by about 6 kJ/mol, which here is a standard deviation of about 1.4 in the value.", "log₁₀ K of exchange": {"ωB97M-V": 0.1, "PBE0-D3(BJ)": -1.8, "r²SCAN-D4": -1.5, "CCSD(T)": 2.0}, "agreement": "The 4 methods differ in sign, and span 3.8. They share the structures and the model of the water, whose errors aren't in that spread."}, {"model": "with no outer waters", "equation": "[SiO(OH)₃]⁻ + C₂H₅NO₂ ⇌ [Si(C₂H₃NO₂)(OH)₃]⁻ + H₂O", "known_error": "We found too few measured constants of this sort to check it. As a rough guide, this is the check of our binding constants. Against 553 binding constants that were measured, or follow from measured constants, ωB97M-V's values with no outer waters were 9.3 powers of ten off on average (185% of their mean size), with a mean error of +9.3.", "log₁₀ K of exchange": {"ωB97M-V": 4.5, "PBE0-D3(BJ)": 3.3, "r²SCAN-D4": 3.8, "LC-ωPBE-D3(BJ)": 3.5, "CCSD(T)": 6.4}, "agreement": "The 5 methods agree in sign, and span 3.1, or 69% of ωB97M-V's value. They share the structures and the model of the water, whose errors aren't in that spread.", "in_another_continuum": {"ωB97M-V in C-PCM": 6.1}}], "free_energy's_parts_kJ_per_mol": {"ωB97M-V energy in a vacuum": -110.4, "ωB97M-V SMD solvation": 58.8, "B3LYP-D4 nuclear motion, with spin and symmetry": 25.7, "total with no outer waters": -26.0, "ωB97M-V change to the model with outer waters": 25.6, "total with 12 outer waters": -0.4}, "second_search": {"about": "The species were searched again, with twice the starts and other random numbers, and their outer waters once more. The record's other values are the first search's.", "equation": "[SiO(OH)₃]⁻ + C₂H₅NO₂ ⇌ [Si(C₂H₃NO₂)(OH)₃]⁻ + H₂O", "ωB97M-V's log₁₀ K of exchange": {"with 12 outer waters": -2.2, "with no outer waters": 4.8}, "ωB97M-V_free_energy_above_the_first_search's_form_with_no_outer_waters_kJ_per_mol": {"[SiO(OH)₃]⁻": 0.8, "C₂H₅NO₂": 0.3, "[Si(C₂H₃NO₂)(OH)₃]⁻": -0.2}}, "species": [{"species": "[SiO(OH)₃]⁻", "spin": "singlet", "coordination_number": 4, "shape": "tetrahedral", "bonds_to_the_centre": [{"donor": "O", "B3LYP-D4_lengths_Å": [1.571], "ωB97M-V_bond_orders": [1.11]}, {"donor": "OH", "B3LYP-D4_lengths_Å": [1.67, 1.67, 1.68], "ωB97M-V_bond_orders": [0.67, 0.67, 0.66]}], "ωB97M-V_charges_e": {"Si": 1.86, "OH, on average": -0.54, "O": -1.24}, "most_positive_proton": {"on": "O", "ωB97M-V_charge_e": 0.41, "B3LYP-D4_bond_length_Å": 0.968}, "ωB97M-V_levels_eV": {"highest filled": -9.656, "lowest empty": 0.748}, "ωB97M-V_dipole_D": 3.57, "ωB97M-V_SMD_solvation_energy_kJ_per_mol": -329.1, "CCSD_T1_diagnostic": 0.0133, "B3LYP-D4_zero_point_energy_kJ_per_mol": 117.5, "symmetry_number": 3, "searched": {"relaxations by the learned potential": 264, "constitutions ranked by DFT": 7, "forms that DFT began to relax": 6}, "other_forms": [{"form": "[Si(OH)₅]⁻", "spin": "singlet", "shape": "trigonal bipyramidal", "donors": {"OH": 5}, "free_energy_above_it_with_no_outer_waters_kJ_per_mol": {"ωB97M-V": 16.2, "PBE0-D3(BJ)": 18.6, "r²SCAN-D4": 14.7, "LC-ωPBE-D3(BJ)": 17.8}}], "forms_compared_with_outer_waters": {"about": "Each is from its own search, and as DFT left it. Their free energies are by ωB97M-V and the learned potential's vibrations, and are unsure by about 10 kJ/mol. ", "forms": [{"form": "[SiO(OH)₃]⁻", "spin": "singlet", "shape": "tetrahedral", "donors": {"OH": 3, "O": 1}, "free_energy_kJ_per_mol": 0}, {"form": "[Si(OH)₅]⁻", "spin": "singlet", "shape": "trigonal bipyramidal", "donors": {"OH": 5}, "free_energy_kJ_per_mol": 39}]}, "its_clusters_with_outer_waters": [{"hydrogen_bonds_given_to_the_outer_waters": 3, "hydrogen_bonds_taken_from_them": 6, "ωB97M-V_charge_on_them_e": -0.25, "B3LYP-D4_bonds_to_the_centre_Å": {"O": [1.594], "OH": [1.651, 1.658, 1.659]}, "ωB97M-V_chemical_potential_less_that_with_no_outer_waters_kJ_per_mol": -25.1}, {"hydrogen_bonds_given_to_the_outer_waters": 3, "hydrogen_bonds_taken_from_them": 6, "ωB97M-V_charge_on_them_e": -0.25, "B3LYP-D4_bonds_to_the_centre_Å": {"O": [1.597], "OH": [1.651, 1.655, 1.659]}, "ωB97M-V_chemical_potential_less_that_with_no_outer_waters_kJ_per_mol": -25.3}]}, {"species": "C₂H₅NO₂", "spin": "singlet", "the_ligands'_movable_protons_are_on": {"amide N": 1, "O on N": 1}, "most_positive_proton": {"on": "O", "ωB97M-V_charge_e": 0.414, "B3LYP-D4_bond_length_Å": 0.982}, "ωB97M-V_most_negative_donor's_charge_e": -0.68, "ωB97M-V_levels_eV": {"highest filled": -9.437, "lowest empty": 1.103}, "ωB97M-V_dipole_D": 4.94, "ωB97M-V_SMD_solvation_energy_kJ_per_mol": -39.8, "CCSD_T1_diagnostic": 0.0153, "B3LYP-D4_zero_point_energy_kJ_per_mol": 201.1, "symmetry_number": 1, "searched": {"relaxations by the learned potential": 132, "constitutions ranked by DFT": 3, "forms that DFT began to relax": 4}, "its_clusters_with_outer_waters": [{"hydrogen_bonds_given_to_the_outer_waters": 2, "hydrogen_bonds_taken_from_them": 3, "ωB97M-V_charge_on_them_e": -0.04, "ωB97M-V_chemical_potential_less_that_with_no_outer_waters_kJ_per_mol": 6.0}, {"hydrogen_bonds_given_to_the_outer_waters": 2, "hydrogen_bonds_taken_from_them": 3, "ωB97M-V_charge_on_them_e": 0.0, "ωB97M-V_chemical_potential_less_that_with_no_outer_waters_kJ_per_mol": 9.5}, {"hydrogen_bonds_given_to_the_outer_waters": 2, "hydrogen_bonds_taken_from_them": 3, "ωB97M-V_charge_on_them_e": -0.02, "ωB97M-V_chemical_potential_less_that_with_no_outer_waters_kJ_per_mol": 3.8}]}, {"species": "[Si(C₂H₃NO₂)(OH)₃]⁻", "spin": "singlet", "coordination_number": 5, "shape": "trigonal bipyramidal", "opposite_each_other": ["OH and carbonyl O of C₂H₃NO₂"], "bonds_to_the_centre": [{"donor": "O on N of C₂H₃NO₂", "B3LYP-D4_lengths_Å": [1.722], "ωB97M-V_bond_orders": [0.64]}, {"donor": "carbonyl O of C₂H₃NO₂", "B3LYP-D4_lengths_Å": [1.831], "ωB97M-V_bond_orders": [0.47]}, {"donor": "OH", "B3LYP-D4_lengths_Å": [1.682, 1.686, 1.733], "ωB97M-V_bond_orders": [0.68, 0.67, 0.6]}], "ωB97M-V_charges_e": {"Si": 1.84, "C₂H₃NO₂": -1.19, "OH, on average": -0.55}, "most_positive_proton": {"on": "O", "ωB97M-V_charge_e": 0.401, "B3LYP-D4_bond_length_Å": 0.968}, "ωB97M-V_levels_eV": {"highest filled": -8.657, "lowest empty": 0.816}, "ωB97M-V_dipole_D": 1.47, "ωB97M-V_SMD_solvation_energy_kJ_per_mol": -279.4, "CCSD_T1_diagnostic": 0.0141, "B3LYP-D4_zero_point_energy_kJ_per_mol": 262.6, "symmetry_number": 1, "searched": {"relaxations by the learned potential": 176, "constitutions ranked by DFT": 26, "forms that DFT began to relax": 9}, "other_forms": [{"form": "[Si(C₂H₄NO₂)(OH)₄]⁻", "spin": "singlet", "shape": "trigonal bipyramidal", "donors": {"O on N of C₂H₄NO₂": 1, "OH": 4}, "the_ligands'_movable_protons_are_on": {"amide N": 1}, "free_energy_above_it_with_no_outer_waters_kJ_per_mol": {"ωB97M-V": 21.8, "PBE0-D3(BJ)": 17.0, "r²SCAN-D4": 15.2, "LC-ωPBE-D3(BJ)": 18.0}}], "B3LYP-D4_harmonic_wavenumbers_cm⁻¹": "70 114 167 179 263 266 317 348 364 381 413 416 441 469 540 645 672 701 711 774 810 886 926 937 961 1020 1042 1044 1351 1414 1420 1440 1646 3036 3112 3153 3815 3818 3825", "B3LYP-D4_atoms_Å": "Si 0.000 0.000 0.000; C -0.175 -1.925 3.562; C -0.173 -1.524 2.125; O -0.061 -0.250 1.813; N -0.282 -2.397 1.172; O -0.260 -1.701 -0.069; H 0.762 -1.601 4.043; H -0.279 -3.013 3.664; H -1.007 -1.429 4.087; O -1.213 1.151 0.180; O 1.584 0.552 0.170; O -0.068 0.095 -1.729; H -1.497 1.525 -0.666; H 1.965 0.844 -0.670; H 0.399 -0.617 -2.188", "forms_compared_with_outer_waters": {"about": "Each is from its own search, and as DFT left it. Their free energies are by ωB97M-V and the learned potential's vibrations, and are unsure by about 10 kJ/mol. ", "forms": [{"form": "[Si(C₂H₃NO₂)(OH)₃]⁻", "spin": "singlet", "shape": "trigonal bipyramidal", "donors": {"carbonyl O of C₂H₃NO₂": 1, "O on N of C₂H₃NO₂": 1, "OH": 3}, "free_energy_kJ_per_mol": 0}, {"form": "[Si(C₂H₄NO₂)(OH)₄]⁻", "spin": "singlet", "shape": "trigonal bipyramidal", "donors": {"O on N of C₂H₄NO₂": 1, "OH": 4}, "the_ligands'_movable_protons_are_on": {"amide N": 1}, "free_energy_kJ_per_mol": 11}]}, "its_clusters_with_outer_waters": [{"hydrogen_bonds_given_to_the_outer_waters": 2, "hydrogen_bonds_taken_from_them": 7, "ωB97M-V_charge_on_them_e": -0.35, "B3LYP-D4_bonds_to_the_centre_Å": {"O on N of C₂H₃NO₂": [1.72], "carbonyl O of C₂H₃NO₂": [1.841], "OH": [1.668, 1.685, 1.729]}, "ωB97M-V_chemical_potential_less_that_with_no_outer_waters_kJ_per_mol": -2.2}], "the_first_cluster's_B3LYP-D4_atoms_Å": "Si 0.000 0.000 0.000; C -1.114 -2.573 2.945; C -0.717 -1.905 1.674; O -0.497 -0.610 1.664; N -0.579 -2.560 0.565; O -0.201 -1.647 -0.454; H -0.335 -2.411 3.707; H -1.258 -3.650 2.792; H -2.048 -2.127 3.321; O -1.295 1.050 0.048; O 1.451 0.498 0.697; O 0.451 0.419 -1.615; H -1.458 1.623 -0.735; H 2.041 0.959 0.083; H 1.151 -0.126 -2.043; O 2.207 -1.218 -3.006; H 1.492 -1.891 -3.123; H 2.365 -0.859 -3.892; O 2.121 1.039 3.286; H 1.220 1.158 3.662; H 1.924 0.760 2.359; O -1.324 0.642 -3.648; H -0.676 0.519 -2.906; H -1.849 1.406 -3.350; O -1.138 3.126 1.884; H -1.267 2.383 1.252; H -0.320 3.563 1.555; O 0.049 -2.917 -2.862; H -0.081 -2.450 -2.003; H -0.704 -2.607 -3.420; O 3.143 3.432 2.519; H 2.784 2.581 2.890; H 3.205 4.035 3.276; O 0.907 3.156 -1.825; H 0.870 2.172 -1.761; H 1.081 3.470 -0.909; O -2.065 -1.876 -4.337; H -1.916 -0.929 -4.085; H -2.910 -2.115 -3.927; O -0.632 1.183 3.817; H -0.671 0.452 3.163; H -0.813 1.975 3.257; O -1.821 2.923 -1.963; H -2.311 3.664 -1.578; H -0.871 3.201 -1.966; O 1.200 4.191 0.777; H 1.222 5.158 0.717; H 1.937 3.950 1.398; O -0.830 -4.937 -0.897; H -0.570 -4.515 -1.737; H -0.780 -4.180 -0.260"}], "run_times": ["a search by a learned potential (OrbMol-v2, with a cheap continuum), with single points by B3LYP-D4 in C-PCM water in PySCF, 3 runs (3 to 11 atoms): 18 to 79 s each on 8 vCPUs (AMD EPYC).", "relaxation of the likeliest forms by B3LYP-D4 in C-PCM water, in PySCF, 5 runs (3 to 11 atoms): 17 to 200 s each on 4 vCPUs (AMD EPYC).", "a search by a learned potential (OrbMol-v2, with a cheap continuum), with single points and forces by B3LYP-D4 in C-PCM water in PySCF, 2 runs (14 to 21 atoms): 115 to 611 s each on 8 vCPUs (AMD EPYC, Intel Xeon).", "vibrations by B3LYP-D4 in C-PCM water, in PySCF, 7 runs (3 to 11 atoms): 5 to 208 s each on 4 vCPUs (AMD EPYC).", "def2-TZVPD single points in PySCF, in four functionals in SMD water, and in ωB97M-V also in C-PCM and a vacuum, 21 runs (3 to 18 atoms): 11 to 427 s each on 4 vCPUs (AMD EPYC, Intel Xeon).", "a search for forms with more bound waters by a learned potential (OrbMol-v2, with a cheap continuum), with single points by B3LYP-D4 in C-PCM water in PySCF, 4 runs (14 to 21 atoms): 29 to 64 s each on 8 vCPUs (AMD EPYC).", "a search of outer waters by a learned potential (OrbMol-v2, with a cheap continuum), 14 runs (44 to 54 atoms): 527 to 1,015 s each on 32 vCPUs (AMD EPYC, Intel Xeon).", "relaxation with outer waters by B3LYP-D4 in C-PCM water, in PySCF, 14 runs (44 to 54 atoms): 311 to 1,148 s each on 16 vCPUs (AMD EPYC, Intel Xeon).", "def2-TZVPD single points in PySCF, in three functionals in SMD water, 12 runs (44 to 51 atoms): 587 to 1,066 s each on 16 vCPUs (AMD EPYC, Intel Xeon).", "vibrations with outer waters by B3LYP-D4 in C-PCM water, in PySCF, 11 runs (44 to 51 atoms): 1,438 to 3,958 s each on 32 vCPUs (AMD EPYC, Intel Xeon).", "relaxation of the likeliest forms by B3LYP-D4 in C-PCM water, in PySCF, 2 runs (18 atoms): 326 to 540 s each on 8 vCPUs (Intel Xeon).", "vibrations by B3LYP-D4 in C-PCM water, in PySCF, 4 runs (15 to 18 atoms): 168 to 444 s each on 16 vCPUs (AMD EPYC, Intel Xeon).", "def2-TZVPD single points in PySCF, in three functionals in SMD water, 2 runs (54 atoms): 693 to 995 s each on 32 vCPUs (AMD EPYC, Intel Xeon).", "a search by a learned potential (OrbMol-v2, with a cheap continuum), with single points by B3LYP-D4 in C-PCM water in PySCF (11 atoms): 56 s on 16 vCPUs (Intel Xeon).", "a search by a learned potential (OrbMol-v2, with a cheap continuum), with single points and forces by B3LYP-D4 in C-PCM water in PySCF, 3 runs (10 to 21 atoms): 90 to 510 s each on 16 vCPUs (AMD EPYC, Intel Xeon)."]}